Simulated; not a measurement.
{"formula": "Ba8ZrTi7O24", "space_group": "I4mm", "property": "large polarons", "method": {"name": "r²SCAN, by Fröhlich's model and Feynman's solution of it, from the band masses, the Born charges and the vibrations at Γ", "program": "dft", "known_error": "In our tests on six simple semiconductors and halides, the electrons' coupling lay within 20% of the value that follows from measurements in five (listed by Devreese, arXiv:cond-mat/0004497) and was half of it in CuCl (whose measured phonon we took from memory), and holes, edges of d or f bands and compounds of Pb, Bi or Po weren't tested."}, "notes": ["But for a few atoms, the crystal's cell is nearly 8 copies of a smaller one. The smaller cell's bands and phonon branches are folded into this one's zone, so a gap may be direct, or a state or mode lie at Γ, only by that folding.", "The remaining notes are on the crystal's structure and ground state.", "The gap in r²SCAN is typically 20 to 30% too narrow, by our tests."], "caution": "Some of these results are doubtful; see the notes after them.", "structure": {"cell": {"a": 8.01, "c": 16.438}, "sites": [["Ba", "8c", 0.2455, 0.2455, 0], ["Ba", "8c", 0.2481, 0.2481, 0.2528], ["Zr", "2a", 0, 0, 0.6266], ["Ti", "2a", 0, 0, 0.1312], ["Ti", "2a", 0, 0, 0.3795], ["Ti", "2a", 0, 0, 0.8773], ["Ti", "4b", 0, 0.5, 0.1321], ["Ti", "4b", 0, 0.5, 0.381], ["O", "2a", 0, 0, 0.2433], ["O", "2a", 0, 0, 0.4918], ["O", "2a", 0, 0, 0.7503], ["O", "2a", 0, 0, 0.9914], ["O", "4b", 0, 0.5, 0.2431], ["O", "4b", 0, 0.5, 0.4911], ["O", "8d", 0.2487, 0, 0.1222], ["O", "8d", 0.2489, 0, 0.3712], ["O", "8d", 0.2512, 0, 0.8719], ["O", "8d", 0.2592, 0, 0.6199]], "relaxed_in": "r²SCAN", "starting_structure": "an ordered model of a disordered alloy, made by putting other elements into a structure from the Materials Project or the Crystallography Open Database and relaxing it with the learned potential PET-OMat"}, "values": {"electron_frohlich_coupling": null, "electron_polaron_binding_meV": null, "electron_polaron_mass_m_e": null, "hole_frohlich_coupling": null, "hole_polaron_binding_meV": null, "hole_polaron_mass_m_e": null, "mean_longitudinal_polar_phonon_meV": null}, "ground_state": {"method": "r²SCAN", "program": "dft", "energy_above_hull_meV_per_atom": 5, "magnetic_order": "none"}, "notes_on_the_results": {"notes": ["A vibration at Γ is imaginary, at 181i cm⁻¹, so the crystal would distort. That vibration's kinetic energy is 52% Ti and 48% O. The model can't be solved with that vibration. ε∞, which doesn't depend on the vibrations, is 5.36."]}, "run_times": {"this_property": ["r²SCAN DFPT Γ-point phonons, permittivity and Born charges with their ground state (40 atoms, 32 k-points, 32-point k-mesh for the density and further k-points of its own for the field's response): 3.7 min on 16 vCPUs (AMD EPYC).", "r²SCAN single point with band energies (40 atoms, 16 k-points, bands at 49 k-points): 34 s on 16 vCPUs (AMD EPYC).", "Together these used 69 vCPU-minutes."]}}